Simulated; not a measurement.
{"fragment": "Ru(CH2C(CH)CH2)", "formula": "RuC4H5", "face": "RuAl(100)", "about": "Part of a network of reactions for the thermal atomic layer deposition of RuAl on itself. The slab was cut from the crystal at rev-vdW-DF2's lattice (a = 2.993 Å), and is 8.8 Å thick, with its lowest 57% of atoms held and Al outermost. In rev-vdW-DF2 it had the lowest surface energy of 8 endings of 5 low-index faces that aren't polar, each in its smallest cell, at chemical potentials midway between those of the film's equilibria with its two neighbouring solids. In rev-vdW-DF2's tests of this slab with Cl, CO and an adatom, a finer k-mesh than the energies' moved an energy of adsorption by up to 0.02 eV (0.9%), a wider cell (where the site was the same) by 0.02 eV (0.9%), and more held layers by 0.02 eV (1.2%), where the percentages are of those energies' mean size.", "method": "Plane-wave PAW DFT. rev-vdW-DF2 made the structures and vibrations, from starts that learned potentials proposed, and r²SCAN+rVV10, optB88-vdW and RPBE are single points on those structures. optB88-vdW is close kin to rev-vdW-DF2, so their agreement shows little, and RPBE has no dispersion, so it binds large fragments too weakly. A star marks what is adsorbed. Each fragment is alone in its cell on a clean face, where a film that grows is crowded and rough. Energies are electronic, with no zero-point energy unless they say so. The slab is Al48Ru36, with its lowest 48 atoms held, in a cell of 1.07 nm² by 25 Å, with a dipole correction. Its k-mesh is 2×2 shifted for structures and 3×3 for energies, which are extrapolated from a Gaussian smearing of 0.2 eV. Each energy had a search for lower electronic states. rev-vdW-DF2's also tested for a magnet, and the other methods have spin only where it found one. Free molecules and solids were relaxed in rev-vdW-DF2 too, in cells and meshes of their own, and each method has one cutoff for them and the slab. Atoms count as bonded within 1.22 times the sum of their covalent radii plus 0.1 Å, and hollows of different stacking aren't told apart. Wavenumbers are with the slab held still, so by the reduced mass the stretch of a bond to one of its atoms is too low, by up to about half where that atom is much the lighter.", "search": "The learned potential PET-MAD relaxed 112 starts, which were made by docking it at random sites. It then tried 96 changes to the lowest. Another learned potential relaxed 144 more starts. DFT relaxed 4 of the proposed structures.", "known_errors": ["Against 9 binding energies of H, O and small molecules on Ru, Rh and Ir, derived from measurements, the mean absolute error was 0.33 eV (29% of the mean size) in rev-vdW-DF2, 0.49 (43%) in r²SCAN+rVV10, 0.33 (29%) in optB88-vdW and 0.29 (25%) in RPBE. In rev-vdW-DF2, all of them were too strong. RPBE's error is mostly that of NH₃ and two alkanes, which it binds too weakly or not at all. In rev-vdW-DF2, 7 differences between them of over 0.2 eV (0.61 on average) were 25% off, and 100% had the right sign. So rev-vdW-DF2 missed our pass mark (0.2 eV and 25%, with differences under 50% off and 85% right in sign). Trends between faces are barely tested. No measured case had a halogen, a precursor or a large ligand, or was on Mo or a compound.", "In all 26 whole reactions that were checked against tabulated enthalpies (of metal halides, carbonyls and RuO₄), all four methods put the way from the gaseous precursor to the film too far uphill, by a mean 1.6 to 1.9 eV a molecule (47% to 57% of the mean size). Their spread doesn't show this error, and how it's shared among the steps is unknown.", "A random 75 early fragments were searched again, about three times as hard and from another seed. In rev-vdW-DF2 that found a state over 0.1 eV lower (3% of a mean formation energy) in 6 of them, by at most 0.8 eV. The larger ones among them had had about 50 to 65 starts on PET-MAD, where later ones have 112."], "first_starts_that_became_something_else_on_PET-MAD": {"RuH(CH2C(CH)CH)*": 1}, "formation_energy_eV": {"reaction": "Ru(solid) + 4 CH4(g) → Ru(CH2C(CH)CH2)* + 5.5 H2(g)", "rev-vdW-DF2": 4.94, "r²SCAN+rVV10": 5.77, "optB88-vdW": 4.72, "RPBE": 5.78, "range": "1.06 eV, 20% of their mean size (1.05 eV without RPBE)", "signs": "agree"}, "in_rev-vdW-DF2": {"bonded": "Ru to 4 Al and 1 Ru; C to 1 Al (×3)", "bonds_to_the_slab_Å": {"Ru1–Al(s)": [2.49, 2.51, 2.53, 2.54], "Ru1–Ru(s)": [2.91], "C2–Al(s)": [2.17], "C5–Al(s)": [2.12], "C8–Al(s)": [2.1]}, "own_bonds_Å": {"Ru1–C2": 2.03, "C2–C4": 1.43, "C4–C5": 1.46, "C4–C8": 1.47}, "bader_charge_e": -3.11, "bader_charges_e": {"Ru1": -1.32, "C2": -0.66, "C4": -0.02, "C5": -0.53, "C8": -0.56}, "work_function_eV": {"clean": 3.36, "with_it": 3.95}, "d_band_centre_of_the_bonded_atoms_when_clean_eV": -1.24, "largest_move_of_a_slab_atom_Å": 0.26, "poses_and_their_eV_above_it_on_the_structures_mesh": [["Ru to 4 Al and 1 Ru; C to 1 Al (×3)", 0.0], ["Ru to 2 Al; C to 1 Al (×2)", 0.22], ["Ru to 4 Al and 1 Ru; C to 2 Al; C to 1 Al", 0.24], ["Ru to 4 Al and 1 Ru; C to 1 Al (×4)", 0.34]], "structure_Å": "Ru1 0.00 0.00 1.52; C2 1.19 -1.54 2.10; H3 0.44 -2.20 2.61; C4 2.53 -2.02 2.28; C5 2.75 -3.46 2.33; H6 1.88 -4.05 2.64; H7 3.66 -3.77 2.85; C8 3.73 -1.19 2.19; H9 3.55 -0.13 2.46; H10 4.54 -1.59 2.82; Ru(s) 0.03 -0.03 -1.39; Al(s) 0.51 -2.04 0.10; Al(s) -0.25 2.07 0.13; Al(s) 2.02 0.39 0.03; Al(s) -1.99 -0.52 0.12; Al(s) 2.94 -3.79 0.25; Al(s) 4.49 -1.24 0.23"}, "run_times": ["a search for a fragment's poses with the learned potential PET-MAD (94 atoms): 689 s on 16 vCPUs (AMD EPYC).", "relaxations with a learned potential, and not DFT (94 atoms): 21 s on one shared H100.", "rev-vdW-DF2 relaxation of a slab, 5 runs (84 to 94 atoms): 28 to 195 s each on 16 vCPUs (AMD EPYC).", "rev-vdW-DF2 single point on a slab, with a search for lower electronic states, 3 runs (84 to 94 atoms): 19 to 291 s each on 16 vCPUs (AMD EPYC).", "r²SCAN+rVV10 single point on a slab, with a search for lower electronic states, 2 runs (84 to 94 atoms): 89 to 156 s each on 16 vCPUs (AMD EPYC).", "optB88-vdW single point on a slab, with a search for lower electronic states, 2 runs (84 to 94 atoms): 42 to 69 s each on 16 vCPUs (AMD EPYC).", "RPBE single point on a slab, with a search for lower electronic states, 2 runs (84 to 94 atoms): 21 to 42 s each on 16 vCPUs (AMD EPYC).", "rev-vdW-DF2 force constants of an adsorbate by finite differences in the DFT code, 2 runs (94 atoms): 518 to 531 s each on 16 vCPUs (AMD EPYC)."]}